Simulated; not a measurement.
{"formula": "C28H28Br2Cd2N4O10", "space_group": "P-1", "property": "surface energy and band edges", "of": {"face": "(0 1 1)", "termination": "H, with H at 0.12 Å and H at 0.40 Å beneath it as cut"}, "method": {"name": "r²SCAN+rVV10 on a slab, with HSE06 for the band edges that are marked so", "program": "dft", "known_error": "In our tests on ten faces, ionisation energies were on average 0.4 eV off in HSE06 and 0.8 in r²SCAN, and up to 1.1 and 1.7 too low (MgO), and seven faces' affinities 0.3 and 0.4 eV off on average, and up to 0.9 and 1.2; the surface energy is untested."}, "notes": ["Layers, chains or molecules can stay where the learned potential left them, with forces under the limit, so the outer atoms' moves are unsure.", "The cut breaks 3.9 Cd–O (2.39 to 2.53 Å) bonds per nm², besides 1.9 H···O (1.72 Å) hydrogen bonds, for the two new faces together.", "The slab is bare and stoichiometric. A learned potential (PET-OMat) chose its cut and starting positions, from which r²SCAN+rVV10 relaxed it, with its middle held. A reconstruction may have been missed.", "The remaining notes are on the crystal's structure and ground state.", "The gap in r²SCAN+rVV10 is typically 20 to 30% too narrow, by our tests."], "caution": "Some of these results are doubtful; see the notes after them.", "structure": {"cell": {"a": 8.27, "b": 10.043, "c": 11.016, "alpha": 72.86, "beta": 75.38, "gamma": 65.91}, "sites": [["N", "2i", 0.028, 0.4171, 0.2486], ["N", "2i", 0.1865, 0.461, 0.059], ["H", "2i", 0.0573, 0.2912, 0.759], ["H", "2i", 0.0428, 0.2008, 0.2438], ["H", "2i", 0.0797, 0.7414, 0.092], ["H", "2i", 0.1742, 0.6534, 0.2354], ["H", "2i", 0.1617, 0.0698, 0.5445], ["H", "2i", 0.244, 0.2559, 0.0043], ["H", "2i", 0.2183, 0.6522, 0.9349], ["H", "2i", 0.2575, 0.5059, 0.8618], ["H", "2i", 0.5018, 0.3934, 0.641], ["H", "2i", 0.4483, 0.5566, 0.6387], ["H", "2i", 0.4588, 0.4763, 0.147], ["H", "2i", 0.4632, 0.6441, 0.0413], ["H", "2i", 0.4648, 0.756, 0.7321], ["H", "2i", 0.4938, 0.8381, 0.2482], ["Cd", "2i", 0.1474, 0.5723, 0.5562], ["C", "2i", 0.0718, 0.6626, 0.1837], ["C", "2i", 0.0807, 0.2959, 0.1941], ["C", "2i", 0.0941, 0.5157, 0.165], ["C", "2i", 0.1792, 0.3218, 0.0765], ["C", "2i", 0.2675, 0.3088, 0.4639], ["C", "2i", 0.2472, 0.8192, 0.462], ["C", "2i", 0.2655, 0.0614, 0.4615], ["C", "2i", 0.2797, 0.5315, 0.944], ["C", "2i", 0.3239, 0.9396, 0.4048], ["C", "2i", 0.3392, 0.172, 0.4108], ["C", "2i", 0.4534, 0.93, 0.295], ["C", "2i", 0.4753, 0.1595, 0.3051], ["C", "2i", 0.4723, 0.96, 0.7522], ["C", "2i", 0.4791, 0.4776, 0.9473], ["O", "2i", 0.1174, 0.3385, 0.5374], ["O", "2i", 0.1558, 0.8147, 0.5713], ["O", "2i", 0.2809, 0.7226, 0.3963], ["O", "2i", 0.3547, 0.3942, 0.4334], ["O", "2i", 0.396, 0.4795, 0.6626], ["Br", "2i", 0.2987, 0.9695, 0.9041]], "relaxed_in": "r²SCAN+rVV10", "starting_structure": "a measured one from the Crystallography Open Database", "slab": {"atoms": 222, "thickness_A": 23.0, "surface_cell": {"a": 8.27, "b": 12.53, "gamma": 84.0}}}, "values": {"surface_energy_J_per_m2": 0.25, "ionisation_energy_eV": 5.75, "electron_affinity_eV": 2.67, "ionisation_energy_hse06_eV": 6.19, "electron_affinity_hse06_eV": 2.28, "gap_at_face_eV": 3.08, "tensile_surface_stress_averaged_over_directions_N_per_m": 0.0, "outer_atoms_move_out_from_slab_middle_A": {"H": 0.66}}, "ground_state": {"method": "r²SCAN+rVV10", "program": "dft", "energy_above_hull_meV_per_atom": 191, "magnetic_order": "none"}, "notes_on_the_results": {"notes": ["Relaxing moves H atoms by up to 1.3 Å, so the values are of a face that has rearranged, and may no longer end as it was cut.", "The remaining notes are on the crystal's structure and ground state.", "Its volume ends 6% smaller than in the measured structure from which it began. The calculation leaves out thermal and zero-point expansion."]}, "run_times": {"this_property": ["The learned potential PET-OMat, first guess at the structure, which DFT may not use (74 atoms): 46 s on 4 vCPUs (AMD EPYC).", "The learned potential PET-OMat, screening and relaxations of candidate slabs, 6 runs: from 9 s (at most 128 atoms) to 18 min (at most 200 atoms, 8 faces) on 16 vCPUs (AMD EPYC), summing to 37 min.", "r²SCAN+rVV10 relaxation in a fixed cell, 8 runs (4 k-points, cell with vacuum): from 1.8 min (222 atoms, 12 steps) to 6.9 min (148 atoms, 21 steps) on 16 vCPUs, summing to 34 min.", "r²SCAN+rVV10 single point, 15 runs: from 10 s (74 atoms, 18 k-points) to 2.7 min (222 atoms, 6 k-points, cell with vacuum) on 16 vCPUs, summing to 18 min.", "r²SCAN+rVV10 single point with band energies, 6 runs: from 7 s (74 atoms, 8 k-points, bands at 1 k-point) to 4.7 min (222 atoms, 6 k-points, bands at 17 k-points, cell with vacuum) on 16 vCPUs, summing to 13 min.", "HSE06 single point with band energies (74 atoms, 8 k-points, bands at 2 k-points): 40 s on 32 vCPUs (AMD EPYC).", "HSE06 single point, 3 runs (148 atoms, cell with vacuum): from 61 s (2 k-points) to 5.1 min (4 k-points) on 16 vCPUs, summing to 11 min.", "Together these used 30 vCPU-hours.", "These runs were for 4 cuts of its faces together."]}}